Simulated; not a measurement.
{"formula": "Ir3Sn4", "space_group": "R-3m", "property": "plasma frequency and Fermi velocity", "method": {"name": "r²SCAN", "program": "The DFT code and BoltzTraP2 26.3.1", "known_error": "In our tests on 28 metals, its plasma frequencies missed the measured ones by 13% in the median and were mostly too high, most of all in the magnets Fe and FeSn, at 1.7 and 2.6 times the measured."}, "notes": ["BoltzTraP2 interpolated the bands from 438 irreducible k-points. The sums over the Fermi surface are at 300 K, without spin–orbit coupling. The plasma frequency is Drude's, unscreened. All electrons are taken to have one mean free path λ, which isn't calculated. Correlations that make electrons heavier are left out."], "values": {"plasma_frequency_eV": 5.2, "rms_fermi_velocity_1e5_m_per_s": 7.4, "resistivity_times_mean_free_path_1e-16_ohm_m2": 14.5, "lowest_plasma_frequency_eV": 2.76, "highest_plasma_frequency_eV": 6.06, "resistivity_times_mean_free_path_along_best_axis_1e-16_ohm_m2": 10.7, "resistivity_times_mean_free_path_along_worst_axis_1e-16_ohm_m2": 51.9}, "structure": {"cell": {"a": 4.168, "c": 28.382}, "sites": [["Ir", "3a", 0, 0, 0], ["Ir", "6c", 0, 0, 0.097], ["Sn", "6c", 0, 0, 0.1985], ["Sn", "6c", 0, 0, 0.3788]], "relaxed_in": "r²SCAN", "starting_structure": "a calculated one from the Alexandria database"}, "ground_state": {"method": "r²SCAN", "program": "dft", "energy_above_hull_meV_per_atom": 30, "magnetic_order": "none"}, "notes_on_the_results": {"notes": ["The plasma frequency is 6.06 eV in the ab plane and 2.76 along c, with a root mean square of 5.20. On their own k-mesh, these sums have 0.38 states per eV and atom at the Fermi level.", "The resistivity times λ is 10.7 × 10⁻¹⁶ Ω m² in the ab plane and 51.9 along c, with a harmonic mean of 14.5."]}, "run_times": {"this_property": ["r²SCAN single point with band energies, 2 runs (7 atoms, 392 k-points): 16 s (bands at 66 k-points) and 24 s (bands at 169 k-points) on 4 vCPUs (AMD EPYC).", "r²SCAN single point with band energies, 3 runs (7 atoms, 392 k-points): from 11 s (bands at 320 k-points) to 12 s (bands at 438 k-points) on 16 vCPUs (AMD EPYC), summing to 35 s.", "BoltzTraP2, band interpolation and Boltzmann transport, 3 runs (7 atoms, 5 bands): from 8 s (169 irreducible k-points) to 9 s (438 irreducible k-points) on 4 vCPUs (AMD EPYC), summing to 26 s.", "Together these used 14 vCPU-minutes."]}}